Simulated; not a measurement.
{"formula": "Mg14NiCrO16", "space_group": "Pmmm", "property": "magnetic ground state among collinear orders", "method": {"name": "r²SCAN+U (U = 2.4 eV on Ni and 1 eV on Cr)", "program": "dft", "known_error": "On oxides and halides with a U in our tests, it told rightly whether a magnet has a net moment or is an antiferromagnet in 158 of 184, missed measured ordered moments by 0.3 μB on average, and gave an order to 10 of 11 that really have none. Its competing phases and elements may have used any of our builds. Put on one zero, their energies agreed within 0.13 meV per atom in nine of ten, but about one magnetic run in fifty ended in another state."}, "notes": ["The moments are spins alone, and a site's is that within a sphere whose radius is about 0.4 of its atom's shortest bond.", "A label such as O5 counts that element's sites, in the structure's order.", "In our tests on oxides, the gap in r²SCAN with a U missed measured ones by 0.5 eV on average, and was about as often too wide as too narrow."], "caution": "Some of these results are doubtful; see the notes after them.", "structure": {"cell": {"a": 4.198, "b": 8.378, "c": 8.522}, "sites": [["Mg", "1a", 0, 0, 0], ["Mg", "1c", 0, 0, 0.5], ["Mg", "2o", 0.5, 0.2513, 0], ["Mg", "2p", 0.5, 0.2497, 0.5], ["Mg", "2s", 0.5, 0, 0.2494], ["Mg", "2t", 0.5, 0.5, 0.2446], ["Mg", "4u", 0, 0.2517, 0.2466], ["Ni", "1e", 0, 0.5, 0], ["Cr", "1g", 0, 0.5, 0.5], ["O", "1b", 0.5, 0, 0], ["O", "1d", 0.5, 0, 0.5], ["O", "1f", 0.5, 0.5, 0], ["O", "1h", 0.5, 0.5, 0.5], ["O", "2m", 0, 0.2454, 0], ["O", "2n", 0, 0.2519, 0.5], ["O", "2q", 0, 0, 0.2516], ["O", "2r", 0, 0.5, 0.2402], ["O", "4v", 0.5, 0.2505, 0.2505]], "relaxed_in": "r²SCAN+U (U = 2.4 eV on Ni and 1 eV on Cr)", "starting_structure": "a calculated one from the Materials Project"}, "values": {"magnetic_order": "antiferromagnetic", "kind_of_order_is_decided_in_this_method": true, "net_moment_μB_per_formula_unit": 0.0, "site_moments_μB": {"Ni": [1.58, -1.58], "Cr": [3.09, -3.09], "O5": [0.04, -0.04]}, "list_of_orders": [{"order": "the ground state's order (spins opposed in all of the Ni–Ni pairs at 4.21 Å, all of the Cr–Cr pairs at 4.21 Å, all of the Cr–Ni pairs at 4.26 Å and none of the Ni–Ni pairs at 8.38 Å)", "energy_meV_per_magnetic_atom": -97}, {"order": "spins opposed in all of the Ni–Ni pairs at 4.21 Å, all of the Cr–Cr pairs at 4.21 Å, all of the Cr–Ni pairs at 4.26 Å and all of the Ni–Ni pairs at 8.38 Å", "energy_meV_per_magnetic_atom": -97}, {"order": "spins opposed in none of the Ni–Ni pairs at 4.21 Å, none of the Cr–Cr pairs at 4.21 Å, all of the Cr–Ni pairs at 4.26 Å and all of the Ni–Ni pairs at 8.38 Å", "energy_meV_per_magnetic_atom": -75}, {"order": "Cr opposed to Ni (spins opposed in none of the Ni–Ni pairs at 4.21 Å, none of the Cr–Cr pairs at 4.21 Å, all of the Cr–Ni pairs at 4.26 Å and none of the Ni–Ni pairs at 8.38 Å)", "energy_meV_per_magnetic_atom": -75}, {"order": "parallel spins", "energy_meV_per_magnetic_atom": 0}]}, "ground_state": {"method": "r²SCAN+U", "program": "dft", "energy_above_hull_meV_per_atom": 56}, "notes_on_the_results": {"notes": ["By their coarse meshes of k-points, the list's energies can be several meV off.", "The lowest calculated mixture of competing phases rests on the fitted energy of Ni, with which that metal's compounds are usually off by 0.1 eV for each of its atoms, and seldom by over 0.3. Alloys and other metal-rich compounds of Ni are left out in r²SCAN+U, and one of them might lower the mixture.", "Spins are opposed in all of the Cr–Cr pairs at 4.20 Å and in all of the Ni–Ni pairs at 4.20 Å. The spins form alternating (102) layers, 3.0 Å apart. The pairs that O bridges at over 140° are Cr–O–Cr at 4.20 Å (180°), all opposed; Ni–O–Ni at 4.20 Å (180°), all opposed; and Cr–O–Ni at 4.26 Å (180°), all opposed.", "This is the lowest state found from 13 collinear starts. The list's distances and energies, per Ni or Cr atom, are from rougher runs with fewer k-points, on the structure relaxed from parallel spins. With the two compared states relaxed and with the full k-points, this state lies 102 meV per Ni or Cr atom below parallel spins. The list leaves out further states, from −67 up. In the list, the state at 0 is a metal.", "The electrons with a U may settle in several states, and this is the lowest that a search found in this cell."]}}